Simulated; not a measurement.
{"formula": "Cs3Ca2I2Br5", "space_group": "I4/mmm", "property": "refractive index and optical absorption", "method": {"name": "r²SCAN+rVV10 by independent particles, moved to HSE06's gap, without excitons, local fields, phonons or spin–orbit coupling", "program": "dft", "known_error": "In our tests on 54 crystals with direct gaps over 1.2 eV, it missed the refractive index measured below the gap by 3% on average, while Abbe numbers were about a quarter too high, and absorption near the edge was often only half the measured."}, "notes": ["If p, d or f levels of I form a band edge, spin–orbit coupling mixes them, which can brighten a weak or forbidden transition, though not one that parity forbids, and can shrink the spread between polarisations.", "The onsets rest on HSE06's gap, which is too narrow in such halides, and leave out excitons, which lower a real edge and so take back part of that error. In our tests on five, that gap lay from 1.5 eV under the measured edge of absorption to 0.3 above it.", "The remaining notes are on the crystal's structure and ground state.", "The gap of a halide in r²SCAN+rVV10 is typically 25 to 35% too narrow, by our tests.", "With spin–orbit coupling a gap in r²SCAN+rVV10 is usually too narrow, so it needn't be nearer the real one than the gap without."], "caution": "Some of these results are doubtful; see the notes after them.", "values": {"refractive_index_at_long_wavelengths": 1.76, "electronic_permittivity": 3.08, "refractive_index_at_589_nm": 1.79, "refractive_index_at_589_nm_by_polarisation": {"across c": 1.79, "along c": 1.8}, "birefringence_at_long_wavelengths": 0.014, "birefringence_at_589_nm": 0.016, "abbe_number": 31, "onset_of_direct_absorption_at_1_per_μm_eV": 5.47, "onset_above_band_gap_eV": 0.13, "onset_of_direct_absorption_at_10_per_μm_eV": 5.79, "direct_absorption_at_589_nm_per_μm": 0, "efficiency_of_an_ideal_solar_cell_0.5_μm_thick_by_direct_absorption_percent": 0.0}, "structure": {"cell": {"a": 5.656, "c": 30.134}, "sites": [["Cs", "2a", 0, 0, 0], ["Cs", "4e", 0, 0, 0.1764], ["Ca", "4e", 0, 0, 0.4053], ["I", "4e", 0, 0, 0.3027], ["Br", "2b", 0, 0, 0.5], ["Br", "8g", 0, 0.5, 0.0912]], "relaxed_in": "r²SCAN+rVV10", "starting_structure": "a calculated one from the Alexandria database"}, "ground_state": {"method": "r²SCAN+rVV10", "program": "dft", "energy_above_hull_meV_per_atom": 0, "magnetic_order": "none"}, "notes_on_the_results": {"notes": ["Every transition is moved up by 0.52 eV, which makes the least direct gap 5.36 eV, as in HSE06. That is also its band gap, to within 0.02 eV.", "The transition across r²SCAN+rVV10's least direct gap, at Γ, is weak: its Kane energy 2|p|²/m is 0.09 eV, as a mean over polarisations (0.13 across c and 0.00 along c). That is summed over the 2 transitions within about 0.03 eV of the lowest. The first transition at that point whose mean Kane energy is 1 eV or more lies 0.06 eV higher.", "Some polarisation reaches 1 per μm at 5.45 eV, and at 5.54 eV all of them do, a spread of 0.09 eV. By axis, it is first reached at 5.45 eV across c and 5.54 eV along c.", "Up to 12 eV, the mean ε₂, smoothed by 0.1 eV, has peaks of 4.7 at 7.4 eV and 4.1 at 9.0 eV.", "Spin–orbit coupling, which is left out, narrows the least direct gap by 0.32 eV, and may move the onsets by as much."]}, "run_times": {"this_property": ["HSE06 single point with band energies (12 atoms, 25 k-points, bands at 5 k-points): 19 s on 16 vCPUs (AMD EPYC).", "r²SCAN+rVV10 single point with independent-particle optics (12 atoms, 49 k-points, 149 bands, k·p interpolation between the k-points): 51 s on 4 vCPUs (AMD EPYC).", "r²SCAN+rVV10 single point with independent-particle optics (12 atoms, 49 k-points, 1 k-point for the optics, 53 empty bands): 26 s on 4 vCPUs (AMD EPYC).", "Together these used 10 vCPU-minutes."]}}